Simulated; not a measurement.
{"formula": "Ti4Pd3Al2", "space_group": "C2/m", "property": "orbital make-up of the electronic states", "method": {"name": "r²SCAN, with Löwdin's projections of the states", "program": "our DFT code", "known_error": "In our tests on 61 crystals, our DFT code and VASP agreed within 0.05 eV on a centre and 1 point on a share nine times in ten, but another choice of orbitals often changes a share by 10 to 60% of itself, and typically moves a centre by 0.1 eV, or by 0.3 for an early metal's d and 0.7 for a metal's p."}, "notes": ["Our DFT code projects the states on free atoms' orbitals, made orthogonal by Löwdin's method, and our own script averages over energy, so counts and shares are approximate.", "A shell's centre is the mean energy of the middle 80% of its filled states, over all its element's atoms, and its marks are the means around their 10% and 90% points. Its count includes its share of the bonds, so a formally empty shell has one too.", "Energies are from the Fermi level, and states are counted down to −12 eV, or −17 for Ti 3d and Al 3p. A shell may have gaps between its marks, so its centre is a mean and needn't be a level. Weight in a distant band can pull a mark far out, and the centre too.", "Densities of states are of both spins, and are converged to about 5%, except beside narrow peaks and in dips. Those at the Fermi level are averaged over about 0.1 eV, so beside a steep edge they take in its tail.", "The rest of the states lies in shells that aren't named, such as most elements' outer s, or in no orbital, as between the atoms. Most metals' empty p shells aren't projected on, so their neighbours' counts and shares take in part of that weight.", "The remaining notes are on the crystal's structure and ground state.", "r²SCAN can give a metal moments that are too large, or that the real one lacks, and can choose the wrong order."], "values": {"filled_shells": {"Ti 3d": {"electrons_per_atom": 2.9, "centre_eV": -1.72, "lower_mark_eV": -4.5, "upper_mark_eV": -0.3}, "Pd 4d": {"electrons_per_atom": 9.2, "centre_eV": -3.99, "lower_mark_eV": -5.1, "upper_mark_eV": -2.3}, "Al 3p": {"electrons_per_atom": 2.5, "centre_eV": -2.96, "lower_mark_eV": -5.5, "upper_mark_eV": -0.7}}, "states_at_the_fermi_level_per_eV_per_atom": 0.6, "mean_states_per_eV_per_atom_in_ranges_from_the_fermi_level": {"−1.5 to 0 eV": 0.77, "−0.3 to 0 eV": 0.63, "0 to 0.3 eV": 0.63, "0 to 1.5 eV": 0.8}, "shares_at_the_fermi_level_percent": {"Ti 3d": 66, "Pd 4d": 12, "Al 3p": 10, "the rest": 11}, "states_at_the_fermi_level_per_eV_per_atom_of_its_element": {"Ti 3d": 0.89, "Pd 4d": 0.22, "Al 3p": 0.28}}, "structure": {"cell": {"a": 9.33, "b": 4.152, "c": 8.181, "beta": 118.49}, "sites": [["Ti", "4i", 0.013, 0, 0.3376], ["Ti", "4i", 0.3285, 0, 0.1168], ["Pd", "2a", 0, 0, 0], ["Pd", "4i", 0.3351, 0, 0.451], ["Al", "4i", 0.3283, 0, 0.7738]], "relaxed_in": "r²SCAN", "starting_structure": "a calculated one from the Alexandria database"}, "ground_state": {"method": "r²SCAN", "program": "our DFT code", "energy_above_hull_meV_per_atom": 14, "magnetic_order": "antiferromagnetic"}, "notes_on_the_results": {"notes": ["Within 1.5 eV of the Fermi level the density of states, per eV and atom and averaged over about 0.1 eV, is highest (1.10) at +0.65 eV. Within 1.5 eV of the Fermi level it is lowest (0.56) at −0.35 eV."]}, "run_times": {"this_property": ["Our DFT code, r²SCAN single point with density of states (18 atoms, 324 k-points, 2,023-point k-mesh for the density of states, spin-polarised): 2.7 min on 16 vCPUs (AMD EPYC)."]}}